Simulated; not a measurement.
{"formula": "Tl(HF)2(AsF6)", "space_group": "C2/m", "property": "relaxed structure and formation energy", "method": {"name": "r²SCAN", "program": "our DFT code", "known_error": "On oxides and halides in our tests, it missed measured formation enthalpies by 0.07 eV per atom and volumes by 1% on average. Its competing phases and elements may have used any of our builds. Put on one zero, their energies agreed within 0.13 meV per atom in nine of ten, but about one magnetic run in fifty ended in another state."}, "notes": ["A learned potential took the relaxation's first steps, and DFT finished it. No distortion of lower symmetry was looked for, except any that an order of spins or orbitals brings, so the crystal may be unstable against one.", "The values with spin–orbit coupling rest on a further run, with no atom moved. All the others leave it out. In our tests on six compounds, our DFT code and VASP differed by 0.01 eV per atom on average in the coupling's effect on the formation energy.", "The hull is built from a list of measured and predicted phases of these elements, in the same method. Most of those were relaxed by a learned potential and then loosely by DFT, which in a few left the potential's cell as it was.", "Without spin–orbit coupling, which lowers free atoms of Tl, Pb, Bi and Po, the cohesive energy is too high.", "A label such as F1 counts that element's sites, in the structure's order.", "Our list of phases has no other structure of this formula, so none was compared.", "Without spin–orbit coupling, the gap in r²SCAN of a halide of Tl or Pb is typically about 10% too narrow."], "values": {"formation_energy_eV_per_atom": -2.078, "energy_above_hull_meV_per_atom": 28, "cohesive_energy_eV_per_atom": 3.47, "band_gap_eV": 5.46, "gap_is_direct": false, "least_direct_gap_eV": 5.91, "density_g_per_cm3": 4.11, "volume_Å3_per_atom": 14.58, "magnetic_order": "none", "formation_energy_with_spin_orbit_eV_per_atom": -2.06, "band_gap_with_spin_orbit_eV": 5.4, "least_direct_gap_with_spin_orbit_eV": 5.85, "dimensions_of_bonding": 3, "is_polar": false, "nearest_neighbours_Å": {"H–F": 0.95, "As–F": 1.74, "Tl–F": 2.91}, "neighbours": {"Tl": "10 F (4 at 2.91, 2 at 3.08 and 4 at 3.12 Å)", "As": "6 F (4 at 1.74 and 2 at 1.75 Å) [AsF₆ octahedron]", "H": "1 F at 0.95 Å, facing 1 F at 1.63 Å (F–H···F 167°)", "F1": "1 H at 1.63 Å (bonded to another atom) and 1 As at 1.75 Å", "F2": "1 H at 0.95 Å and 3 Tl (1 at 3.08 and 2 at 3.12 Å)", "F3": "1 As at 1.74 Å and 1 Tl at 2.91 Å (As–F–Tl 111°)"}, "lowest_mixture_of_other_formulas": [{"formula": "TlAsF6", "space_group": "R-3", "share_of_atoms": 0.667, "formation_energy_eV_per_atom": -2.337, "structure_is_from": "the Materials Project"}, {"formula": "HF", "space_group": "Cmc2_1", "share_of_atoms": 0.333, "formation_energy_eV_per_atom": -1.647, "structure_is_from": "our own calculations"}], "energy_above_that_mixture_meV_per_atom": 28}, "structure": {"cell": {"a": 8.645, "b": 5.345, "c": 7.758, "beta": 102.53}, "sites": [["Tl", "2a", 0, 0, 0], ["As", "2c", 0, 0, 0.5], ["H", "4i", 0.2945, 0, 0.7612], ["F", "4i", 0.2077, 0, 0.5524], ["F", "4i", 0.3205, 0, 0.8867], ["F", "8j", 0.0003, 0.2276, 0.3405]], "relaxed_in": "r²SCAN", "before_relaxation": {"source": "a calculated one from the Alexandria database", "space_group": "C2/m", "cell": {"a": 8.734, "b": 5.487, "c": 7.903, "beta": 102.92}, "sites": [["Tl", "2a", 0, 0, 0], ["As", "2c", 0, 0, 0.5], ["H", "4i", 0.2881, 0, 0.7632], ["F", "4i", 0.2102, 0, 0.5603], ["F", "4i", 0.3172, 0, 0.889], ["F", "8j", 0.0036, 0.2256, 0.3412]]}}, "notes_on_the_results": {"notes": ["Through its 10 F, Tl shares edges with 6 Tl and 2 As. Through its 6 F, As shares edges with 2 Tl.", "The formation energy is relative to hcp Tl, black As (not its usual form), H₂ molecules and F₂ molecules.", "No moments survive from a start with parallel spins.", "The band gap is indirect, from a point near k = (0, 0.6, 0.5) to the zone-boundary point k = (0, 0, 0.5). The least direct gap lies at the zone-boundary point k = (0, 0, 0.5). Here k is in the reciprocal axes of the conventional cell."]}, "run_times": {"relaxation_and_ground_state": ["The learned potential PET-MAD, first guess at the structure, which DFT may not use (12 atoms): 20 s on 4 vCPUs (AMD EPYC).", "Our DFT code, r²SCAN single point, 2 runs (12 atoms): 6 s (36 k-points) and 12 s (63 k-points, spin-polarised) on 4 vCPUs (Intel Xeon).", "Our DFT code, r²SCAN relaxation (12 atoms, 63 k-points, 8 steps): 19 s on 4 vCPUs (Intel Xeon).", "Our DFT code, r²SCAN relaxation (12 atoms, 240 k-points, 2 steps): 9 s on 16 vCPUs (Intel Xeon).", "Our DFT code, r²SCAN single point with band energies (12 atoms, 63 k-points, bands at 117 k-points): 12 s on 16 vCPUs (AMD EPYC).", "Our DFT code, r²SCAN single point with band energies, 2 runs (12 atoms, 63 k-points, bands at 30 k-points): 8 s each on 4 vCPUs (Intel Xeon).", "Our DFT code, r²SCAN+SOC single point with band energies (12 atoms, 36 k-points, bands at 12 k-points): 9 s on 16 vCPUs (Intel Xeon).", "Together these used 13 vCPU-minutes."]}}